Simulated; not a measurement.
{"formula": "CdGa4Sb4S", "space_group": "R3m", "property": "large polarons", "method": {"name": "r²SCAN+rVV10, by Fröhlich's model and Feynman's solution of it, from the band masses, the Born charges and the vibrations at Γ, with the response to a field in r²SCAN", "program": "dft", "known_error": "In our tests on six simple semiconductors and halides, the electrons' coupling lay within 20% of the value that follows from measurements in five (listed by Devreese, arXiv:cond-mat/0004497) and was half of it in CuCl (whose measured phonon we took from memory), and holes, edges of d or f bands and compounds of Pb, Bi or Po weren't tested."}, "notes": ["Spin–orbit coupling is left out. Where an edge is made of the levels of Sb, other than s levels, it can change that carrier's mass severalfold, and the other values change with the mass.", "Masses are in electron masses, at the polar phonons' energy from each band edge, and α is the Fröhlich coupling. The model leaves out short-range forces, which can trap a carrier whatever its α.", "The remaining notes are on the crystal's structure and ground state.", "The ground state's two gaps alone don't show whether spin–orbit coupling has inverted the bands.", "With spin–orbit coupling a gap in r²SCAN+rVV10 is usually too narrow, unless the bands are inverted, so it needn't be nearer the real one than the gap without."], "caution": "Some of these results are doubtful; see the notes after them.", "values": {"electron_frohlich_coupling": 0.058, "electron_polaron_binding_meV": 1.7, "electron_polaron_mass_m_e": 0.058, "hole_frohlich_coupling": 0.149, "hole_polaron_binding_meV": 4.3, "hole_polaron_mass_m_e": 0.37, "mean_longitudinal_polar_phonon_meV": 29}, "structure": {"cell": {"a": 4.289, "c": 52.38}, "sites": [["Cd", "3a", 0, 0, 0], ["Ga", "3a", 0, 0, 0.1961], ["Ga", "3a", 0, 0, 0.3946], ["Ga", "3a", 0, 0, 0.5969], ["Ga", "3a", 0, 0, 0.7952], ["Sb", "3a", 0, 0, 0.1455], ["Sb", "3a", 0, 0, 0.5463], ["Sb", "3a", 0, 0, 0.7446], ["Sb", "3a", 0, 0, 0.9471], ["S", "3a", 0, 0, 0.3504]], "relaxed_in": "r²SCAN+rVV10", "starting_structure": "a calculated one, made by putting other elements into a structure from the Materials Project or the Crystallography Open Database and relaxing it with the learned potential PET-OMat"}, "ground_state": {"method": "r²SCAN+rVV10", "program": "dft", "energy_above_hull_meV_per_atom": 8, "magnetic_order": "none"}, "notes_on_the_results": {"notes": ["ε∞ is 12.70 and ε₀ is 14.8, and 1/ε∞ − 1/ε₀, as a mean over directions, is 0.0113. The longitudinal polar modes that screen most lie between 22 and 43 meV.", "Electrons, at Γ: the conductivity mass is 0.057, and α uses ⟨√m⟩² = 0.053. Summed over the polar modes, α is 0.06, and with a mean phonon of 29 meV the length √(ħ/2mω) is 50.0 Å. The polaron is bound by 1.7 meV, and its mass is 0.058.", "Holes, at Γ: the conductivity mass is 0.36, and α uses ⟨√m⟩² = 0.33, over 2 bands. Summed over the polar modes, α is 0.15, and with a mean phonon of 29 meV the length √(ħ/2mω) is 20.1 Å. The polaron is bound by 4.3 meV, and its mass is 0.37. With the band's anisotropy, the coupling adds to the polaron's mass, to first order, as α = 0.18 would in a round band. By direction and band, the masses run from about 0.032 to 2.6 or more, so one mass stands for them only roughly.", "Each band within 0.12 eV of an edge is calculated out to 0.4 Å⁻¹ from it, and interpolated smoothly between the calculated directions. The conductivity mass is from the carriers' mean squared speed in those bands, by Boltzmann's weights. Their kT is set to two fifths of the phonons' energy, so that a parabolic band's current would be carried at that energy.", "For the coupling and the range of masses, a band is taken as a parabola in each direction, which understates α and the polaron's mass where it flattens further out. Where it doesn't reach the phonons' energy, the parabola is fitted where it comes nearest to that, and is rough. In the coupling, a split-off band counts by its Boltzmann factor at 300 K, or is left out if it's over 0.04 eV away and flat in some direction. A polaron's mass is the conductivity mass times the factor that Feynman's whole solution gives for the ellipsoid that best fits its band.", "With so narrow a calculated gap, ε∞ and a light band's mass can be far off, and the polarons' values with them.", "Spin–orbit coupling more than halves the gap in r²SCAN+rVV10, so these values, which leave it out, may be far off.", "The remaining notes are on the crystal's structure and ground state.", "In r²SCAN+rVV10, a gap as narrow as this crystal's is often half the real one, or less."]}, "run_times": {"this_property": ["r²SCAN+rVV10 finite-difference Γ-point phonons with their ground state (10 atoms, 169 k-points): 2.3 min on 16 vCPUs (AMD EPYC).", "r²SCAN DFPT permittivity and Born charges with their ground state (10 atoms, 169 k-points, 800-point k-mesh for the density and further k-points of its own for the field's response): 6.0 min on 16 vCPUs (AMD EPYC).", "r²SCAN+rVV10 single point with band energies (10 atoms, 100 k-points, bands at 56 k-points): 12 s on 16 vCPUs (AMD EPYC).", "r²SCAN+rVV10 single point with band energies (10 atoms, 100 k-points, bands at 169 k-points): 61 s on 4 vCPUs (Intel Xeon).", "Together these used 2.3 vCPU-hours."]}}